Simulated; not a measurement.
{"material": "monolayer InSe on graphite", "family": "contacts to monolayer semiconductors", "design": {"channel": "InSe", "contact": "graphite", "face": null}, "system": "monolayer InSe on graphite", "channel": "InSe", "contact": "graphite", "contact_structure": "Bernal", "contact_face": "(0001)", "method": "One unstrained sheet on a slab of the contact, relaxed in r²SCAN+rVV10 by our DFT code, with 0.1 eV of Gaussian smearing, from a structure that the learned potential PET-MAD had chosen and relaxed. The free sheet's HSE06 band edges, with spin–orbit shifts from r²SCAN in VASP, are placed by the electrostatic potential at the sheet's innermost atoms. The values are the cells' weighted mean.", "check_against_measurements": {"summary": "Against published spectra of 18 monolayers on clean conductors (such as those of Bruix et al.), hole barriers were 0.20 eV off (root mean square, and 0.64 at worst), and the change from one channel to another 0.13 eV off, while three monolayer transistors' electron barriers (Xing et al. and Liu et al.) were 0.16 to 0.63 eV under the calculated ones. The change from one contact to another is much less sure: in those spectra it was 0.23 eV off, no better than predicting no change (0.20), and in devices, mostly of thicker flakes that were calculated as one sheet, it was 0.34 eV off against 0.42, a gain that rests on one laboratory's series, with only 5 of 14 large calculated changes measured at half their size or more. One more measured contact gave no result, as its relaxation didn't settle. A later comparison, with one spectrum each of MoSSe, WSSe, PtTe₂, phosphorene, arsenene and PbI₂ (such as that of Sakano et al.), was worse: their hole barriers were 0.38 eV off (0.73 for phosphorene), and a change of channel 0.41 eV, against 0.73 for predicting none. Beyond those, only the dichalcogenides of Mo and W, PtSe₂, InSe and GaSe were compared. The other properties, the metallic compounds and most of the other contacts weren't.", "properties": {"electron barrier": {"bar": "missed, with an error of 0.23 eV in a change of contact in spectra, against 0.20 for predicting no change, though it met the bar in devices and, over all the spectra, for a change of channel", "least_change_taken_as_resolved": "0.45 eV"}, "hole barrier": {"bar": "missed, with an error of 0.23 eV in a change of contact in spectra, against 0.20 for predicting no change, though it met the bar in devices and, over all the spectra, for a change of channel", "least_change_taken_as_resolved": "0.45 eV"}}, "failed": {"a barrier's change between two contacts, against spectra": "an error in a change of 0.23 eV, against a bar of 0.40 and 0.20 for predicting no change, though it beat that against devices"}}, "limits": "This is an ideal, clean and static contact to an undoped sheet, unlike a metal that is evaporated straight onto one. The free sheet's edges are moved rigidly, which leaves out the contact's screening of the gap and the mixing of their states. Barriers read from transistors can be far lower. Only pure Fe, Co and Ni have spin, and no charge density wave is looked for, though a contact's free top layer can relax into one. The sheet can shift one thin slab's work function by up to about 0.3 eV.", "definitions": "The electron barrier is the sheet's conduction edge less the Fermi level, and the hole barrier the Fermi level less its valence edge. The spacing is between the two facing planes of atoms. The work of separation parts the two without letting either relax.", "free_sheet": {"structure": "GaSe type", "lattice_A": [4.007, 4.007], "ionisation_energy_eV": 6.473, "electron_affinity_eV": 4.061}, "values": {"electron_barrier_eV": 0.391, "hole_barrier_eV": 2.021, "work_function_of_slab_underside_eV": 4.231, "vacuum_level_change_on_adding_sheet_eV": 0.23, "rigid_work_of_separation_J_per_m2": 0.272, "spacing_between_outer_planes_A": 3.45}, "cells": [{"contact_thickness": "3 layers", "contact_strains": [-0.0093, -0.0093], "area_A2": 97.34, "weight": 1, "values": {"electron_barrier_eV": 0.391, "hole_barrier_eV": 2.021, "work_function_of_slab_underside_eV": 4.231, "vacuum_level_change_on_adding_sheet_eV": 0.23, "rigid_work_of_separation_J_per_m2": 0.272, "spacing_between_outer_planes_A": 3.45}, "largest_force_eV_per_A": 0.011, "structure_from_learned_potential": {"cell_A": [[-2.004, 10.411, 0.0], [-8.014, -6.941, 0.0], [0.0, 0.0, 30.19]], "symbols": ["In", "In", "Se", "Se", "In", "In", "Se", "Se", "In", "In", "Se", "Se", "In", "In", "Se", "Se", "In", "In", "Se", "Se", "In", "In", "Se", "Se", "In", "In", "Se", "Se", "C", "C", "C", "C", "C", "C", "C", "C", "C", "C", "C", "C", "C", "C", "C", "C", "C", "C", "C", "C", "C", "C", "C", "C", "C", "C", "C", "C", "C", "C", "C", "C", "C", "C", "C", "C", "C", "C", "C", "C", "C", "C", "C", "C", "C", "C", "C", "C", "C", "C", "C", "C", "C", "C", "C", "C", "C", "C", "C", "C", "C", "C", "C", "C", "C", "C", "C", "C", "C", "C", "C", "C", "C", "C", "C", "C", "C", "C", "C", "C", "C", "C", "C", "C", "C", "C", "C", "C", "C", "C", "C", "C", "C", "C", "C", "C", "C", "C", "C", "C", "C", "C", "C", "C", "C", "C", "C", "C", "C", "C", "C", "C", "C", "C"], "positions_A": [[-8.004, 5.07, 21.907], [-7.996, 5.07, 19.114], [-8.0, 7.383, 23.186], [-8.002, 7.377, 17.829], [-10.003, 8.539, 21.902], [-10.003, 8.538, 19.104], [-10.004, 10.849, 23.19], [-9.995, 10.85, 17.818], [-5.996, 8.536, 21.904], [-5.996, 8.536, 19.107], [-5.998, 10.851, 23.184], [-5.994, 10.848, 17.829], [-8.004, 12.005, 21.905], [-7.997, 12.003, 19.108], [-8.002, 14.321, 23.182], [-7.996, 14.323, 17.84], [-1.986, 8.535, 21.901], [-1.978, 8.534, 19.104], [-1.992, 10.849, 23.182], [-1.982, 10.854, 17.836], [-3.996, 12.006, 21.902], [-3.991, 12.008, 19.106], [-3.992, 14.32, 23.182], [-3.996, 14.323, 17.828], [-5.996, 15.477, 21.903], [-5.992, 15.484, 19.108], [-5.994, 17.791, 23.182], [-5.993, 17.798, 17.83], [-7.446, -4.566, 14.264], [-5.126, -3.836, 14.263], [-6.919, -2.191, 14.264], [-8.712, -0.548, 14.264], [-4.599, -1.461, 14.264], [-6.392, 0.183, 14.268], [-8.185, 1.827, 14.263], [-2.28, -0.731, 14.265], [-4.072, 0.914, 14.26], [-5.865, 2.557, 14.264], [-7.658, 4.201, 14.261], [0.04, -0.0, 14.257], [-1.752, 1.643, 14.26], [-3.545, 3.287, 14.267], [-5.337, 4.932, 14.263], [-1.224, 4.018, 14.263], [-3.017, 5.661, 14.268], [-4.81, 7.306, 14.261], [-2.49, 8.036, 14.263], [-0.381, 1.34, 14.258], [-6.076, -4.871, 14.264], [-7.868, -3.227, 14.265], [-1.646, 5.357, 14.266], [-5.548, -2.496, 14.261], [-7.341, -0.852, 14.266], [-9.134, 0.792, 14.263], [-3.229, -1.766, 14.264], [-5.022, -0.122, 14.263], [-6.814, 1.522, 14.267], [-8.606, 3.166, 14.26], [-2.912, 9.375, 14.263], [-2.701, 0.608, 14.261], [-4.494, 2.253, 14.265], [-6.286, 3.896, 14.259], [-2.174, 2.982, 14.262], [-3.966, 4.626, 14.269], [-5.759, 6.27, 14.262], [-3.439, 7.001, 14.262], [-7.487, -4.566, 10.707], [-5.167, -3.836, 10.707], [-6.96, -2.192, 10.707], [-8.752, -0.548, 10.707], [-4.64, -1.461, 10.707], [-6.432, 0.183, 10.707], [-8.225, 1.826, 10.707], [-2.32, -0.731, 10.707], [-4.113, 0.913, 10.707], [-5.905, 2.557, 10.707], [-7.698, 4.201, 10.707], [0.0, 0.0, 10.707], [-1.793, 1.644, 10.707], [-3.585, 3.288, 10.707], [-5.378, 4.931, 10.707], [-1.265, 4.018, 10.707], [-3.058, 5.662, 10.707], [-4.851, 7.306, 10.707], [-2.531, 8.036, 10.707], [-0.844, 2.679, 10.707], [-6.538, -3.531, 10.707], [-8.331, -1.887, 10.707], [-2.109, 6.697, 10.707], [-6.011, -1.157, 10.707], [-7.803, 0.487, 10.707], [-9.596, 2.131, 10.707], [-3.691, -0.426, 10.707], [-5.483, 1.218, 10.707], [-7.276, 2.862, 10.707], [-7.065, -5.906, 10.707], [-1.371, 0.304, 10.707], [-3.164, 1.948, 10.707], [-4.956, 3.592, 10.707], [-6.749, 5.236, 10.707], [-2.636, 4.323, 10.707], [-4.429, 5.966, 10.707], [-4.218, -2.801, 10.707], [-3.902, 8.341, 10.707], [-7.487, -4.566, 7.0], [-5.167, -3.836, 7.0], [-6.96, -2.192, 7.0], [-8.752, -0.548, 7.0], [-4.64, -1.461, 7.0], [-6.432, 0.183, 7.0], [-8.225, 1.826, 7.0], [-2.32, -0.731, 7.0], [-4.113, 0.913, 7.0], [-5.905, 2.557, 7.0], [-7.698, 4.201, 7.0], [0.0, 0.0, 7.0], [-1.793, 1.644, 7.0], [-3.585, 3.288, 7.0], [-5.378, 4.931, 7.0], [-1.265, 4.018, 7.0], [-3.058, 5.662, 7.0], [-4.851, 7.306, 7.0], [-2.531, 8.036, 7.0], [-0.422, 1.339, 7.0], [-6.116, -4.871, 7.0], [-7.909, -3.227, 7.0], [-1.687, 5.358, 7.0], [-5.589, -2.496, 7.0], [-7.382, -0.852, 7.0], [-9.174, 0.792, 7.0], [-3.269, -1.766, 7.0], [-5.062, -0.122, 7.0], [-6.854, 1.522, 7.0], [-8.647, 3.166, 7.0], [-2.953, 9.376, 7.0], [-2.742, 0.609, 7.0], [-4.534, 2.253, 7.0], [-6.327, 3.896, 7.0], [-2.214, 2.983, 7.0], [-4.007, 4.627, 7.0], [-5.8, 6.271, 7.0], [-3.48, 7.001, 7.0]]}, "structure_after_dft": {"cell_A": [[-2.004, 10.411, 0.0], [-8.014, -6.941, 0.0], [0.0, 0.0, 30.19]], "symbols": ["In", "In", "Se", "Se", "In", "In", "Se", "Se", "In", "In", "Se", "Se", "In", "In", "Se", "Se", "In", "In", "Se", "Se", "In", "In", "Se", "Se", "In", "In", "Se", "Se", "C", "C", "C", "C", "C", "C", "C", "C", "C", "C", "C", "C", "C", "C", "C", "C", "C", "C", "C", "C", "C", "C", "C", "C", "C", "C", "C", "C", "C", "C", "C", "C", "C", "C", "C", "C", "C", "C", "C", "C", "C", "C", "C", "C", "C", "C", "C", "C", "C", "C", "C", "C", "C", "C", "C", "C", "C", "C", "C", "C", "C", "C", "C", "C", "C", "C", "C", "C", "C", "C", "C", "C", "C", "C", "C", "C", "C", "C", "C", "C", "C", "C", "C", "C", "C", "C", "C", "C", "C", "C", "C", "C", "C", "C", "C", "C", "C", "C", "C", "C", "C", "C", "C", "C", "C", "C", "C", "C", "C", "C", "C", "C", "C", "C"], "positions_A": [[-7.998, 5.067, 21.586], [-7.998, 5.068, 18.802], [-8.0, 7.381, 22.861], [-8.001, 7.379, 17.523], [-10.003, 8.538, 21.583], [-10.003, 8.539, 18.798], [-10.002, 10.85, 22.86], [-10.001, 10.853, 17.522], [-5.997, 8.537, 21.585], [-5.997, 8.536, 18.801], [-5.995, 10.851, 22.86], [-5.994, 10.849, 17.524], [-7.998, 12.007, 21.585], [-7.997, 12.007, 18.8], [-7.998, 14.321, 22.861], [-7.997, 14.322, 17.525], [-1.987, 8.537, 21.585], [-1.986, 8.539, 18.801], [-1.988, 10.851, 22.86], [-1.987, 10.852, 17.525], [-3.992, 12.008, 21.584], [-3.992, 12.008, 18.8], [-3.991, 14.321, 22.86], [-3.994, 14.323, 17.524], [-5.995, 15.479, 21.586], [-5.995, 15.48, 18.802], [-5.995, 17.793, 22.86], [-5.994, 17.795, 17.526], [-7.45, -4.567, 14.079], [-5.13, -3.836, 14.074], [-6.922, -2.192, 14.072], [-8.715, -0.548, 14.075], [-4.603, -1.462, 14.075], [-6.395, 0.182, 14.078], [-8.188, 1.826, 14.077], [-2.282, -0.731, 14.081], [-4.075, 0.913, 14.069], [-5.868, 2.557, 14.073], [-7.66, 4.2, 14.074], [0.037, -0.0, 14.069], [-1.755, 1.644, 14.074], [-3.548, 3.287, 14.079], [-5.341, 4.931, 14.072], [-1.228, 4.018, 14.071], [-3.021, 5.662, 14.077], [-4.813, 7.305, 14.071], [-2.493, 8.036, 14.075], [-0.384, 1.339, 14.072], [-6.079, -4.871, 14.08], [-7.872, -3.227, 14.076], [-1.65, 5.357, 14.075], [-5.551, -2.497, 14.07], [-7.344, -0.853, 14.076], [-9.137, 0.791, 14.076], [-3.232, -1.766, 14.079], [-5.024, -0.122, 14.073], [-6.817, 1.522, 14.079], [-8.61, 3.165, 14.074], [-2.915, 9.376, 14.076], [-2.704, 0.608, 14.075], [-4.497, 2.252, 14.075], [-6.29, 3.896, 14.068], [-2.177, 2.983, 14.073], [-3.97, 4.627, 14.08], [-5.762, 6.27, 14.073], [-3.442, 7.001, 14.071], [-7.487, -4.566, 10.742], [-5.167, -3.836, 10.742], [-6.96, -2.192, 10.742], [-8.752, -0.548, 10.742], [-4.64, -1.461, 10.742], [-6.432, 0.183, 10.742], [-8.225, 1.826, 10.742], [-2.32, -0.731, 10.742], [-4.113, 0.913, 10.742], [-5.905, 2.557, 10.742], [-7.698, 4.201, 10.742], [0.0, 0.0, 10.742], [-1.793, 1.644, 10.742], [-3.585, 3.288, 10.742], [-5.378, 4.931, 10.742], [-1.265, 4.018, 10.742], [-3.058, 5.662, 10.742], [-4.851, 7.306, 10.742], [-2.531, 8.036, 10.742], [-0.844, 2.679, 10.742], [-6.538, -3.531, 10.742], [-8.331, -1.887, 10.742], [-2.109, 6.697, 10.742], [-6.011, -1.157, 10.742], [-7.803, 0.487, 10.742], [-9.596, 2.131, 10.742], [-3.691, -0.426, 10.742], [-5.483, 1.218, 10.742], [-7.276, 2.862, 10.742], [-7.065, -5.906, 10.742], [-1.371, 0.304, 10.742], [-3.164, 1.948, 10.742], [-4.956, 3.592, 10.742], [-6.749, 5.236, 10.742], [-2.636, 4.323, 10.742], [-4.429, 5.966, 10.742], [-4.218, -2.801, 10.742], [-3.902, 8.341, 10.742], [-7.487, -4.566, 7.396], [-5.167, -3.836, 7.396], [-6.96, -2.192, 7.396], [-8.752, -0.548, 7.396], [-4.64, -1.461, 7.396], [-6.432, 0.183, 7.396], [-8.225, 1.826, 7.396], [-2.32, -0.731, 7.396], [-4.113, 0.913, 7.396], [-5.905, 2.557, 7.396], [-7.698, 4.201, 7.396], [0.0, 0.0, 7.396], [-1.793, 1.644, 7.396], [-3.585, 3.288, 7.396], [-5.378, 4.931, 7.396], [-1.265, 4.018, 7.396], [-3.058, 5.662, 7.396], [-4.851, 7.306, 7.396], [-2.531, 8.036, 7.396], [-0.422, 1.339, 7.396], [-6.116, -4.871, 7.396], [-7.909, -3.227, 7.396], [-1.687, 5.358, 7.396], [-5.589, -2.496, 7.396], [-7.382, -0.852, 7.396], [-9.174, 0.792, 7.396], [-3.269, -1.766, 7.396], [-5.062, -0.122, 7.396], [-6.854, 1.522, 7.396], [-8.647, 3.166, 7.396], [-2.953, 9.376, 7.396], [-2.742, 0.609, 7.396], [-4.534, 2.253, 7.396], [-6.327, 3.896, 7.396], [-2.214, 2.983, 7.396], [-4.007, 4.627, 7.396], [-5.8, 6.271, 7.396], [-3.48, 7.001, 7.396]]}}], "run_times": ["starting structure from the learned potential PET-MAD (142 atoms): 64 s on 16 vCPUs (Intel Xeon).", "r²SCAN+rVV10 relaxation in our DFT code (142 atoms): 341 s on 60 vCPUs (AMD EPYC).", "r²SCAN+rVV10 single point in our DFT code (142 atoms): 238 s on 60 vCPUs (AMD EPYC).", "r²SCAN+rVV10 single points on the whole and its two parts in our DFT code (142 atoms): 95 s on 60 vCPUs (AMD EPYC)."]}